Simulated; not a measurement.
{"property": "adsorption energy", "adsorbate": "SiH2", "adsorbate_name": "silylene", "adsorbate_formula": "H2Si", "surface": "Ir(111), with a quarter layer of O in fcc hollows (2×2)", "series": ["Adsorption of SiHx on Ir(111), with a quarter layer of O in fcc hollows (2×2), changing the number of H"], "definition": "The energy of the slab with one adsorbate, less those of the relaxed clean slab and the free adsorbate, so that a negative one means binding. It has no zero-point, thermal or spin–orbit term.", "method": "Plane-wave PAW DFT, with a dipole correction and Gaussian smearing of 0.2 eV, extrapolated to none. r²SCAN+rVV10 relaxed the slabs at a cutoff of 570 eV with a shifted 2×2 mesh, and their energies are single points with a shifted 3×3 mesh. rev-vdW-DF2, vdW-DF2 and RPBE each relaxed the lowest structure and its references again, with no search of its own (so a looser form may be lower in it) and with the slab scaled to its own lattice, at 510 eV (570 for vdW-DF2). The free adsorbate is in a box, at Γ with 0.01 eV of smearing. The DFT code's cutoffs are the middle of a smooth edge, and its single points have its search for lower electronic states. The slab's runs have no spin.", "slab": "The slab was cut from the bulk crystal, with 4 atomic layers. The lowest 2 are held at the bulk's places. Its cell has 64 Ir and 4 O, and one adsorbate on one side, which is 0.98 per nm².", "search": "The learned potential PET-MAD with D3 and another learned potential proposed poses from 208 starts and 24 further moves. DFT took a few steps in 11 trials, and went on to relax 5. The search was for the whole molecule, and didn't look for its reactions, whose products may lie much lower. Starts were put in contact, so a barrier may lie between the gas and a structure here.", "known_errors": "This sort of face wasn't checked against measurements. On others r²SCAN+rVV10 mostly bound small adsorbates too strongly, with mean errors of 23% for atoms, radicals and CO on bare metals, 31% for other molecules there and 41% on bare conducting compounds. Against the RPA on its own structures, on Cu, Ru, Mo and TiN, r²SCAN+rVV10 bound molecules more strongly by 0.42 eV on average (44%, in 38 cases), and atoms and radicals by 0.45 eV (12%, in 17). rev-vdW-DF2 did so by 21% and 13%. In 70 random cases, two searches that were at least as thorough as this one differed by over 0.05 eV in five (by up to 1.2 eV, or about 50%), and in a sixth only one of them found a minimum with the molecule whole. So a lower structure is missed in a few per cent or more. In 25 cases, 1.3 to 2 times the area moved the energy by 0.02 eV on average (1%), and 0.19 at most. On ten metallic faces two more held layers moved CO's and O's energies by 0.06 eV on average (2%), and by 0.13 at most. ", "adsorption_energy_eV": {"r²SCAN+rVV10": -4.68, "rev-vdW-DF2": -4.27, "vdW-DF2": -3.45, "RPBE": -3.72}, "agreement": "The 4 functionals agree on the sign. They span 1.23 eV, or 26% of r²SCAN+rVV10's value.", "lower_product_from_another_start": {"about": "So in r²SCAN+rVV10 the whole adsorbate is at best metastable. The barrier to this wasn't calculated and may be high, and other products may lie lower.", "binding": "It is split into SiH (bonded to the surface's Ir and O) and H (bonded to the surface's Ir). Within the adsorbate 1 Si–H bond opened. Within the slab 2 Ir–O bonds opened.", "energy_from_the_same_zero_eV": {"r²SCAN+rVV10": -5.87, "rev-vdW-DF2": -5.31, "vdW-DF2": -4.13, "RPBE": -4.83}}, "in_r²SCAN+rVV10": {"geometry": {"about": "A bond here is a distance within 0.4 Å of the sum of two covalent radii, or 0.3 Å with H.", "binding": "Its Si is bonded to 1 Ir and 1 O of the surface. Within the slab 1 Ir–O bond opened.", "bonds_to_the_surface": {"adsorbate Si (which had bonds to 2 H) to surface Ir": {"ang": [2.35], "bond_index_ICOBI": [0.66]}, "adsorbate Si (which had bonds to 2 H) to surface O (which had bonds to 3 Ir)": {"ang": [1.7], "bond_index_ICOBI": [0.71]}}, "height_of_its_lowest_Si_over_the_outermost_O_ang": 0.81, "its_most_changed_bonds_free_and_adsorbed_ang": {"Si–H": [[1.523, 1.487], [1.523, 1.487]]}, "angles_free_and_adsorbed_deg": {"at its bonded Si": [[90.8], [110.0]]}, "largest_move_in_the_slab_but_for_H_ang": {"O": 0.82}, "shortest_distance_to_its_periodic_images_ang": 8.41}, "parts_of_the_energy_eV": {"straining_the_slab": 1.31, "straining_the_adsorbate": 0.24, "joining_the_two_in_those_shapes": -6.23}, "rVV10's_term_within_the_whole_eV": -0.25, "bader_charges_e": {"net_on_the_adsorbate's_atoms": 1.37, "at_its_closest_bonds_before_and_after": {"surface Ir": [-0.06, -0.62], "adsorbate Si (which had bonds to 2 H)": [1.39, 2.72], "surface O (which had bonds to 3 Ir)": [-0.83, -1.24]}}, "dipole_of_the_free_adsorbate_debye": 0.19, "work_function_clean_and_covered_eV": [5.76, 5.67], "d_band_centre_of_the_clean_site_from_the_fermi_level_eV": {"Ir": -2.27}, "vibrations": {"about": "Harmonic and unscaled. The slab is fixed but for atoms bonded to the adsorbate (unless 6.5 or more times as heavy as their partner), so some modes are partly the slab's. The zero-point change is with all of it fixed. The adsorbed list has only modes with over 12% of their kinetic energy on the adsorbate, so it may lack the Si–O stretching against the surface, in which mostly the slab's lighter atom moves. Modes against the surface are rough, and those under 100 cm⁻¹ aren't listed.", "free_per_cm": [2041, 2038, 1010], "adsorbed_per_cm": [2194, 2182, 957, 792, 711, 643, 517, 398, 329, 205, 160, 116], "change_of_zero_point_energy_on_adsorption_eV": 0.19}, "other_relaxed_structures": [{"binding": "Its Si is bonded to 1 Ir and 1 O of the surface. Within the slab 1 Ir–O bond opened.", "closest_bonds": ["adsorbate Si (which had bonds to 2 H) to surface Ir (which had 1 O among its neighbours), 2.35 Å", "adsorbate Si (which had bonds to 2 H) to surface O (which had bonds to 3 Ir), 1.69 Å"], "energy_from_the_same_zero_eV": -4.62}, {"binding": "Its Si is bonded to 2 Ir of the surface.", "closest_bonds": ["adsorbate Si (which had bonds to 2 H) to surface Ir (which had 1 O among its neighbours), 2.35 Å", "adsorbate Si (which had bonds to 2 H) to surface Ir (which had 1 O among its neighbours), 2.35 Å"], "energy_from_the_same_zero_eV": -4.24}], "structure": {"about": "In Å, from the slab's nearest atom, with z along the outward normal.", "cell_ang": [[10.844, 0.0, 0.0], [-5.422, 9.391, 0.0], [0.0, 0.0, 25.0]], "adsorbate": ["Si -0.01 1.63 0.47", "H 1.20 1.89 1.29", "H -1.23 1.87 1.29"], "nearest_atoms_of_the_slab": ["O 0.00 0.00 0.00", "Ir 0.00 2.49 -1.71", "Ir -1.34 0.12 -1.71", "Ir 1.35 0.13 -1.70", "O 2.71 4.05 -0.44", "O -2.71 4.05 -0.44", "Ir -2.73 2.43 -1.69", "Ir 2.74 2.44 -1.69", "Ir -1.31 4.86 -1.68", "Ir 1.31 4.86 -1.67", "Ir 0.00 -2.29 -1.79"]}}, "as_the_other_functionals_relaxed_it": {"rev-vdW-DF2": {"lattice_longer_by_percent": 0.6, "bond_from_its_Si_to_Ir_ang": 2.36}, "vdW-DF2": {"lattice_longer_by_percent": 4.0, "bond_from_its_Si_to_Ir_ang": 2.42}, "RPBE": {"lattice_longer_by_percent": 1.4, "bond_from_its_Si_to_Ir_ang": 2.38}}, "orbital_levels_from_the_vacuum_eV": {"about": "An empty level within 1.2 eV of the vacuum is left out.", "r²SCAN+rVV10": {"free_adsorbate": {"highest_filled": -6.02, "lowest_empty": -3.78}}}, "runs_below": "They are those on the slab with its adsorbate, and any that ran out of memory. The references' had like inputs, and are left out with their warnings. The first steps were stopped after six on purpose, which the DFT code can call a failure.", "run_times": ["relaxations with a learned potential, and not DFT (71 atoms): 20 s on one shared H100.", "search for poses with the learned potential PET-MAD-S 1.6.0 and D3 (71 atoms): 478 s on 16 vCPUs (AMD EPYC).", "r²SCAN+rVV10 first steps from several poses in the DFT code, 4 runs (71 atoms): 328 to 1,733 s each on 8 vCPUs (AMD EPYC, Intel Xeon).", "r²SCAN+rVV10 relaxation, 2 runs (71 atoms): 371 to 1,080 s each on 8 vCPUs (Intel Xeon).", "r²SCAN+rVV10 forces at displaced structures, for vibrations, in the DFT code (71 atoms): 2,365 s on 8 vCPUs (Intel Xeon).", "r²SCAN+rVV10 single point, 4 runs (71 atoms): 394 to 1,773 s each on 8 vCPUs (AMD EPYC, Intel Xeon).", "rev-vdW-DF2 relaxation, 2 runs (71 atoms): 81 to 155 s each on 8 vCPUs (AMD EPYC).", "rev-vdW-DF2 single point, 2 runs (71 atoms): 171 to 302 s each on 8 vCPUs (Intel Xeon).", "vdW-DF2 relaxation, 2 runs (71 atoms): 277 to 459 s each on 8 vCPUs (Intel Xeon).", "vdW-DF2 single point, 2 runs (71 atoms): 102 to 154 s each on 8 vCPUs (AMD EPYC, Intel Xeon).", "RPBE relaxation, 2 runs (71 atoms): 113 to 180 s each on 8 vCPUs (Intel Xeon).", "RPBE single point, 2 runs (71 atoms): 74 to 143 s each on 8 vCPUs (AMD EPYC, Intel Xeon)."]}